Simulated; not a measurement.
{"formula": "SrAuSn", "space_group": "C2/m", "property": "relaxed structure and formation energy", "method": {"name": "r²SCAN", "program": "dft", "known_error": "On alloys and other crystals with few anions or none in our tests, it missed measured formation enthalpies by 0.05 eV per atom and volumes by 1.5% on average. Its competing phases and elements may have used any of our builds. Put on one zero, their energies agreed within 0.13 meV per atom in nine of ten, but about one magnetic run in fifty ended in another state."}, "notes": ["A learned potential took the relaxation's first steps, and DFT finished it. No distortion of lower symmetry was looked for, except any that an order of spins or orbitals brings, so the crystal may be unstable against one.", "The values with spin–orbit coupling rest on a further run, with no atom moved. All the others leave it out.", "The hull is built from a list of measured and predicted phases of these elements, in the same method. Most of those were relaxed by a learned potential and then loosely by DFT, which in a few left the potential's cell as it was.", "In our tests the cohesive energies of 22 transition metals missed by 0.4 eV per atom on average, and a compound carries its elements' errors in proportion.", "The states at the Fermi level are averaged over about 0.1 eV.", "The formation energy is relative to fcc Sr (ferromagnetic in r²SCAN, unlike the real metal; the moments lower that metal by about 8 meV per Sr atom), fcc Au and grey Sn.", "r²SCAN puts grey tin, the reference for Sn, about 0.1 eV per atom too far below white tin, the metal (against the real difference in Mehl et al., arXiv:2010.07168). So a metal's formation energy can be about 0.1 eV too high for each Sn atom, as our fit to measured intermetallics also finds, with a wide scatter. That changes its energy above the hull only where elemental Sn is a competing phase."], "structure": {"cell": {"a": 11.39, "b": 4.749, "c": 7.882, "beta": 131.54}, "sites": [["Sr", "4i", 0.0523, 0, 0.3158], ["Au", "4i", 0.3347, 0, 0.2876], ["Sn", "4i", 0.3353, 0, 0.9053]], "relaxed_in": "r²SCAN", "before_relaxation": {"source": "a calculated one from the Alexandria database", "space_group": "C2/m", "cell": {"a": 11.442, "b": 4.784, "c": 7.913, "beta": 131.21}, "sites": [["Sr", "4i", 0.0521, 0, 0.3153], ["Au", "4i", 0.3356, 0, 0.2908], ["Sn", "4i", 0.3355, 0, 0.906]]}}, "values": {"formation_energy_eV_per_atom": -0.749, "energy_above_hull_meV_per_atom": 66, "cohesive_energy_eV_per_atom": 3.57, "band_gap_eV": 0.0, "states_at_fermi_level_per_eV_per_atom": 0.39, "unenhanced_sommerfeld_coefficient_mJ_per_K2_per_mol_of_atoms": 0.92, "density_g_per_cm3": 8.39, "volume_Å3_per_atom": 26.59, "magnetic_order": "none", "formation_energy_with_spin_orbit_eV_per_atom": -0.758, "band_gap_with_spin_orbit_eV": 0.0, "states_at_fermi_level_with_spin_orbit_per_eV_per_atom": 0.41, "dimensions_of_bonding": 3, "is_polar": false, "nearest_neighbours_Å": {"Au–Sn": 2.79, "Sr–Au": 3.33}, "neighbours": {"Sr": "6 Au at 3.33 to 3.77 Å, 6 Sn at 3.41 to 3.64 Å and 3 Sr (1 at 3.80 and 2 at 4.12 Å)", "Au": "3 Sn (2 at 2.79 and 1 at 3.02 Å), 1 Au at 2.94 Å and 6 Sr at 3.33 to 3.77 Å", "Sn": "3 Au (2 at 2.79 and 1 at 3.02 Å), 1 Sn at 2.98 Å and 6 Sr at 3.41 to 3.64 Å"}, "lowest_mixture_of_other_formulas": [{"formula": "Sr3Au2Sn3", "space_group": "Cmcm", "share_of_atoms": 0.533, "formation_energy_eV_per_atom": -0.777, "structure_is_from": "Alexandria"}, {"formula": "Sr3Au4Sn2", "space_group": "C2/m", "share_of_atoms": 0.3, "formation_energy_eV_per_atom": -0.761, "structure_is_from": "Alexandria"}, {"formula": "SrAu2Sn2", "space_group": "P4/nmm", "share_of_atoms": 0.167, "formation_energy_eV_per_atom": -0.585, "structure_is_from": "the Materials Project"}], "energy_above_that_mixture_meV_per_atom": -8}, "measured": ["Measured on SrSnAu (Pnma): volume 25.91 Å³/atom (diffraction)."], "notes_on_the_results": {"notes": ["The crystal lies 66 meV per atom above another structure of this formula, a measured one (COD 1510302) in space group Pnma. That structure has a formation energy of −0.815 eV per atom and 26.5 Å³ per atom, and is listed with 36 atoms in its primitive cell. On its own mesh of k-points, that structure's gap is zero in r²SCAN.", "No lower state came from starting with parallel or opposed spins."]}, "run_times": {"relaxation_and_ground_state": ["The learned potential PET-MAD, first guess at the structure, which DFT may not use (6 atoms): 9 s on 4 vCPUs (AMD EPYC).", "r²SCAN single point, 9 runs (6 atoms): from 10 s (240 k-points, light settings) to 37 s (240 k-points, spin-polarised, light settings) on 4 vCPUs (Intel Xeon), summing to 3.2 min.", "r²SCAN single point, 4 runs (12 atoms, 120 k-points, spin-polarised, light settings): 9 to 23 s each on 16 vCPUs (Intel Xeon), summing to 59 s.", "r²SCAN relaxation, 2 runs (6 atoms): 13 s (256 k-points, 6 steps) and 19 s (576 k-points, 4 steps) on 16 vCPUs (Intel Xeon).", "r²SCAN single point with band energies (6 atoms, 288 k-points, bands at 396 k-points): 31 s on 16 vCPUs (AMD EPYC).", "r²SCAN single point with density of states (6 atoms, 144 k-points, 1,152-point k-mesh for the density of states): 13 s on 16 vCPUs (Intel Xeon).", "r²SCAN+SOC single point with density of states (6 atoms, 144 k-points, 1,152-point k-mesh for the density of states): 40 s on 16 vCPUs (Intel Xeon).", "Together these used 60 vCPU-minutes."]}}